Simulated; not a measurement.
{"film": "amorphous Ga–Zn oxide (Ga:Zn = 1:5)", "defect": "an oxygen vacancy", "method": "Plane-wave PAW DFT in VASP 6.6.1, with the potentials In_d, Ga_d_GW, Zn, O and H, at 450 eV, in a periodic amorphous cell of about 72 metal atoms, made self-consistent at the one k-point (¼, ¼, ¼). Each run begins with a rough one in PBEsol, which in a charged cell gives a BRMIX warning, as it starts from neutral atoms. Every run is a single point at a structure that r²SCAN relaxed in our DFT code, in a cell that a learned potential had quenched. A defect's structure is a minimum from a search about one site. It needn't be the lowest there, nor its charge the stable one. The cell has one defect for about 100 O, and a uniform background cancels any charge. Its O are matched to the perfect film's by the least movement, which also names any vacant site, and a distance from the defect is from the nearest of that site and its H. r²SCAN and LAK are meta-GGAs, and HSE06 is a screened hybrid. A quadrupole coupling, as NMR sees it, is C_Q = eQV_zz/h, where V_zz is the largest principal value in size of the electric field gradient at the nucleus, with the atoms at rest and no spin. η is that tensor's asymmetry, from 0 to 1, and near 1 the sign of C_Q means little. Q is 2.85783 for ²H, −25.58 for ¹⁷O, 772 for ¹¹⁵In, 107 for ⁷¹Ga and 122 for ⁶⁷Zn, in mb (Pyykkö, Mol. Phys. 116, 1328, 2018), the last good to 8%. The cores are frozen, so their polarisation is left out. The atoms described are any H, any hydroxyl's O, the nearest metal to any H on metal and, where electrons are trapped, the nearby metal or pair of metals whose spheres gain most s electrons in r²SCAN. Beside an H, those must also match the metals that hold the electrons in our DFT code. If that leaves no O or no metal, the most changed one is added, which is that within 4 Å whose 1s level the defect moves most, up or down. In, Ga and Zn count as bonded to O within 2.65, 2.35 and 2.5 Å, and to H within 2.45, 2.2 and 2.25, and H to O within 1.3.", "film's_making": "The film is modelled by 7 cubic, periodic and stoichiometric cells of 150 atoms, with no surface and no hydrogen of their own. A learned potential cooled each from a melt, at 30 K/ps from 1,900 to 700 K, at no pressure. Most compositions were cooled more slowly, but those like this one then tend to crystallise. 1 more of this film's cells was dropped for beginning to crystallise. r²SCAN relaxed the cells to zero pressure, though a cube keeps a shear stress of about 1 GPa, and aged them: it put a vacancy (neutral, and +2) or a proton at each O, or a hydride beside each metal atom, relaxed, undid that and relaxed again, and kept any form that was over 0.04 eV lower with no O–O or metal–metal bond. A wider search can still find lower ones. A sputtered or ALD film isn't made so, and its structure may differ.", "known_errors": "Against PySCF's r²SCAN with all electrons in 11 small molecules, the gradients at In, Ga and Zn were on average 10 to 12% too small with the usual potentials, and 2 to 4% with semicore ones, which free the next s and p shells. With either they were about 4% too small at O, and 3% too large at H. In four cells of amorphous InGaZnO₄, semicore potentials raised In's by 10%, Ga's by 9% and Zn's by 4%. No value here is corrected for that. In five defects' cells with the usual potentials, a cutoff of 600 eV or four k-points moved an element's in r²SCAN by under 1% on average. No larger cell was tried, and no second code has repeated a film.", "lab_check": "Against seven measured couplings of Zn, Ga and O in crystalline oxides and hydroxides, r²SCAN's median miss was 20%, which misses our bar of 15%, LAK's 20% and HSE06's 18%. r²SCAN's were 20 to 26% too small at three Ga, 43% at the one Zn, and up to 17% too large at three O. With semicore potentials, which we tried afterwards, its median miss was 18%. We found none at In or H, or in a film.", "series": "Quadrupole couplings: oxygen vacancies in amorphous Ga–Zn oxide (Ga:Zn = 1:5)", "cell": {"name": "cell 3, site 84", "atoms_with_no_defect": "Ga12 Zn60 O78", "side_Å": 12.41, "film's_density_g/cm³": 5.27}, "charge": "+2", "metals_about_the_vacant_site_in_the_perfect_film": "Ga2Zn", "atoms_within_4_Å_of_the_defect_or_described_below,_by_their_numbers_in_this_cell,_xyz_in_Å": "the vacant site: 0.00 0.00 0.00; Zn 31: 1.76 1.24 0.88; O 94: -1.02 -1.50 2.02; O 112: -1.24 -1.54 -1.95; O 106: 0.68 0.92 2.54; O 132: 0.69 0.61 -2.68; Ga 9: -2.43 -0.49 1.42; Ga 4: 0.50 -1.26 -2.53; Zn 59: 2.19 -1.94 0.43; O 114: -2.97 -0.15 -0.32; O 108: 1.77 -1.96 -1.44; O 90: 3.03 -0.11 0.45; O 91: -2.30 1.36 1.74; O 86: 1.40 2.89 0.09; Zn 54: 0.64 2.71 -1.64; Ga 3: 0.48 -0.91 3.12; Ga 5: -2.80 -0.58 -2.11; Zn 24: -3.20 1.70 -0.03; O 142: 2.10 -1.55 2.52; Zn 20: -1.00 1.71 3.18; Zn 65: -1.54 -3.34 -1.27", "about_this_form": ["The film doesn't go back once this defect is undone, so its changes include a lasting rearrangement."], "nuclei": [{"nucleus": "¹⁷O of atom 91", "is": "the most changed O within 4 Å", "neighbours_(and_how_many_O_each_metal_has)": "Ga at 1.88 Å (4 O), Zn at 1.97 Å (4 O), Zn at 2.01 Å (3 O), Zn at 2.03 Å (4 O)", "from_the_defect_Å": 3.19, "in_the_perfect_film": "Ga at 1.84 Å (4 O), Zn at 1.94 Å (4 O), Zn at 2.08 Å (5 O), Zn at 2.32 Å (5 O)", "moved_from_there_Å": 0.13, "in_the_perfect_film_in_r²SCAN": {"C_Q_MHz": 4.27, "η": 0.44}, "C_Q_MHz": {"r²SCAN": 1.49, "LAK": 1.27, "HSE06": 1.58}, "η": {"r²SCAN": 0.44, "LAK": 0.53, "HSE06": 0.47}}, {"nucleus": "⁶⁷Zn of atom 65", "is": "the most changed metal within 4 Å", "neighbours": "O at 1.83, 1.95 and 1.95 Å; nearest metal Zn at 2.76 Å", "from_the_defect_Å": 3.89, "in_the_perfect_film": "O at 1.87, 1.92, 1.98 and 2.34 Å; nearest metal Zn at 2.75 Å", "moved_from_there_Å": 1.59, "in_the_perfect_film_in_r²SCAN": {"C_Q_MHz": 37.7, "η": 0.78}, "C_Q_MHz": {"r²SCAN": 52.3, "LAK": 52.9, "HSE06": 53.1}, "η": {"r²SCAN": 0.55, "LAK": 0.53, "HSE06": 0.6}}], "other_atoms_within_4_Å": {"columns": "the atom (and its neighbours), its distance from the defect in Å, C_Q in MHz in the perfect film in r²SCAN, the same here in r²SCAN, LAK and HSE06, and η here in r²SCAN", "rows": ["Zn 31 (3 O, was 4 O) 2.33 -14.3 48.9 49.8 49.5 0.50", "O 94 (Ga3) 2.72 6.20 5.61 5.29 5.79 0.66", "O 112 (Ga2Zn, was Ga2Zn2) 2.78 4.00 6.02 5.67 6.15 0.27", "O 106 (GaZn3) 2.79 -2.32 2.46 2.27 2.57 0.81", "O 132 (GaZn3) 2.83 2.67 3.82 3.54 3.99 0.50", "Ga 9 (4 O) 2.85 13.6 -14.9 -14.9 -15.5 0.38", "Ga 4 (4 O) 2.87 -7.5 15.5 15.4 16.0 0.13", "Zn 59 (4 O) 2.96 44.3 49.1 50.0 49.3 0.14", "O 114 (Ga2Zn) 2.99 4.26 4.96 4.61 5.14 0.62", "O 108 (GaZn2, was GaZn3) 3.01 -3.14 4.19 3.95 4.32 0.66", "O 90 (Zn4) 3.06 2.12 2.48 2.44 2.49 0.71", "O 86 (Zn3, was Zn4) 3.21 2.05 4.03 3.75 4.18 0.36", "Zn 54 (4 O) 3.24 -19.3 31.4 31.6 -32.7 0.96", "Ga 3 (4 O) 3.29 -19.7 -21.2 -21.3 -22.1 0.68", "Ga 5 (4 O) 3.55 11.7 11.8 11.9 12.3 0.56", "Zn 24 (3 O, was 5 O) 3.62 -32.5 -47.6 -47.1 -50.6 0.93", "O 142 (GaZn3) 3.63 -2.39 -2.60 -2.47 -2.74 0.82", "Zn 20 (4 O) 3.74 28.3 30.0 30.7 30.3 0.41"]}, "run_times": ["r²SCAN ground state, with core levels and field gradients, in VASP, 2 runs (149 to 150 atoms): 299 to 329 s each on 16 vCPUs (AMD EPYC).", "LAK ground state, with core levels and field gradients, in VASP (149 atoms): 508 s on 16 vCPUs (AMD EPYC).", "HSE06 ground state, with core levels and field gradients, in VASP (149 atoms): 2,519 s on 16 vCPUs (Intel Xeon)."]}